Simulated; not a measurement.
{"formula": "RbI", "space_group": "Fm-3m", "property": "the electronic and static permittivities, Born charges and optical vibrations at Γ", "method": {"name": "the dielectric response, starting from the crystal as relaxed in PBE0", "program": "our DFT code", "run_in": "PBE0", "as_run": ["Our DFT code calculated the response to a field and the vibrations at Γ by perturbation theory in PBE0, for the relaxed crystal."], "by_quantity": ["birefringence: PBE0, of the electrons alone, at long wavelengths; in size", "refractive index: PBE0, of the electrons alone, at long wavelengths"], "in_general": "Perturbation theory gives the electronic permittivity and, except in most magnets, the Born charges. Where it can't take the ground state's functional, another stands in. Harmonic vibrations give the ions' part. Against measurements, r²SCAN's electronic permittivity was typically 5% off (HSE06's 2%), at worst 31% high or 66% low, and the top frequency 3%. Across 120 crystals, r²SCAN's static permittivity was typically 4% off below 20, and 21% above. Our DFT code gives the electrons' response and force constants. A repeat uses VASP. Our own scripts take slopes where runs give only forces or Berry phases, impose symmetry and sum rules, find the modes, and apply Gonze and Lee's formulas."}, "notes": ["Our DFT code calculated the response to a field and the vibrations at Γ by perturbation theory in PBE0, for the relaxed crystal."], "values": {"electronic_permittivity": 2.59, "static_permittivity": 5.4, "refractive_index": 1.609, "birefringence": 0, "lowest_optical_vibration_at_Γ_in_cm⁻¹": 68, "highest_vibration_at_Γ_without_the_longitudinal_shift_in_cm⁻¹": 68, "highest_vibration_at_Γ_with_the_longitudinal_shift_in_cm⁻¹": 97}, "structure": {"cell": {"a": 7.445}, "sites": [["Rb", "4a", 0, 0, 0], ["I", "4b", 0.5, 0.5, 0.5]], "relaxed_in": "PBE0", "starting_structure": "a measured one from the Crystallography Open Database"}, "notes_on_the_results": {"notes": ["Electronic permittivity ε∞, with the ions held: 2.59. Well below the gap and above the vibrations, the mean gives a refractive index of 1.609.", "Born charges in e, as means over directions: Rb +1.16, I −1.16.", "Static permittivity, with the ions free and the cell held: 5.36. The ions' part comes from the vibration at 68 cm⁻¹, whose kinetic energy is 60% Rb and 40% I.", "Optical vibrations at Γ, without the longitudinal shift, in cm⁻¹: 68* (×3). Those marked * are infrared-active. With the field that a long polar wave brings, the highest frequency in any direction is 97 cm⁻¹."]}, "run_times": {"this_calculation": ["Our DFT code, PBE0 DFPT Γ-point phonons with their ground state (2 atoms, 5×5×5 k-mesh): 93 s on 16 vCPUs (Intel Xeon).", "Our DFT code, PBE0 single point (2 atoms, 3×3×3 k-mesh): 3 s on 16 vCPUs (Intel Xeon).", "Our DFT code, PBE0 DFPT permittivity and Born charges with their ground state, 2 runs (2 atoms): 7 s (3×3×3 k-mesh) and 24 s (5×5×5 k-mesh) on 16 vCPUs (Intel Xeon).", "Together these used 34 vCPU-minutes."]}}